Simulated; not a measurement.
{"formula": "ZrRhGe2", "space_group": "Pbam", "property": "electric field gradients and quadrupole couplings", "method": {"name": "r²SCAN", "program": "dft", "known_error": "In our tests on 74 crystals, 83 quadrupole couplings of various elements lay typically 10% from the measured ones, and within 25% four times in five, though small ones can be far off."}, "notes": ["The gradients are for atoms at rest. Vzz is the tensor's principal value of largest size. A coupling is the size of eQVzz/h, for the isotope's tabulated quadrupole moment Q (Stone, IAEA, INDC(NDS)-0833, 2021). A site's number counts its element's sites in the structure's order."], "caution": "Some of these results are doubtful; see the notes after them.", "structure": {"cell": {"a": 9.361, "b": 10.536, "c": 8.011}, "sites": [["Zr", "4g", 0.1632, 0.1818, 0], ["Zr", "8i", 0.1708, 0.4522, 0.2456], ["Rh", "4e", 0, 0, 0.2486], ["Rh", "8i", 0.0963, 0.7461, 0.2527], ["Ge", "4g", 0.0409, 0.6144, 0], ["Ge", "4g", 0.1319, 0.8984, 0], ["Ge", "4h", 0.0432, 0.6121, 0.5], ["Ge", "4h", 0.1348, 0.9041, 0.5], ["Ge", "8i", 0.1565, 0.1824, 0.3484]], "relaxed_in": "r²SCAN", "starting_structure": "a measured one from the Crystallography Open Database"}, "values": {"sites": {"Zr1": {"Vzz_1e21_V_per_m2": 0.95, "asymmetry": 0.3, "isotope": "91Zr", "quadrupole_coupling_size_MHz": 4.06, "highest_NQR_line_MHz": 1.2}, "Zr2": {"Vzz_1e21_V_per_m2": -4.32, "asymmetry": 0.11, "isotope": "91Zr", "quadrupole_coupling_size_MHz": 18.4, "highest_NQR_line_MHz": 5.5}, "Rh1": {"Vzz_1e21_V_per_m2": -2.65, "asymmetry": 0.73}, "Rh2": {"Vzz_1e21_V_per_m2": -1.89, "asymmetry": 0.54}, "Ge1": {"Vzz_1e21_V_per_m2": 9.9, "asymmetry": 0.01, "Vzz_axis": "towards a neighbouring Ge", "isotope": "73Ge", "quadrupole_coupling_size_MHz": 46.9, "highest_NQR_line_MHz": 7.82}, "Ge2": {"Vzz_1e21_V_per_m2": 6.56, "asymmetry": 0.27, "Vzz_axis": "at 60° to its shortest bond (to Rh)", "isotope": "73Ge", "quadrupole_coupling_size_MHz": 31.1, "highest_NQR_line_MHz": 5.15}, "Ge3": {"Vzz_1e21_V_per_m2": -10.7, "asymmetry": 0.1, "Vzz_axis": "along c", "isotope": "73Ge", "quadrupole_coupling_size_MHz": 50.8, "highest_NQR_line_MHz": 8.46}, "Ge4": {"Vzz_1e21_V_per_m2": 11.2, "asymmetry": 0.89, "Vzz_axis": "at 61° to its shortest bond (to Rh)", "isotope": "73Ge", "quadrupole_coupling_size_MHz": 53.3, "highest_NQR_line_MHz": 8.29}, "Ge5": {"Vzz_1e21_V_per_m2": -7.62, "asymmetry": 0.9, "Vzz_axis": "along c (towards a neighbouring Ge)", "isotope": "73Ge", "quadrupole_coupling_size_MHz": 36.1, "highest_NQR_line_MHz": 5.61}}}, "ground_state": {"method": "r²SCAN", "program": "dft", "energy_above_hull_meV_per_atom": 8, "magnetic_order": "none"}, "notes_on_the_results": {"notes": ["By Löwdin's projections, Ge1's p orbital along the axis of Vzz holds 0.86 electrons, and the two across it 1.09 each on average; Ge3's p orbital along the axis of Vzz holds 1.07 electrons, and the two across it 0.87 each on average; Ge4's p orbital along the axis of Vzz holds 0.77 electrons, and the two across it 0.97 each on average. These counts move charge from anions to cations, so they compare only between sites with like neighbours, and to about 0.03 electron. In our tests such counts followed large changes of a gradient, but not always those of about 10%.", "At Zr1, Zr2, Rh1 and Rh2, a coarser mesh of k-points may change the gradient by up to a quarter, or by 0.04 × 10²¹ V/m² where it is small.", "Where the asymmetry is near 1, Vzz's sign and axis say little."]}, "run_times": {"this_property": ["r²SCAN single point with electric field gradients, 2 runs (48 atoms): 64 s (72 k-points) and 91 s (144 k-points) on 16 vCPUs (Intel Xeon).", "r²SCAN single point (48 atoms, 120 k-points): 3.2 min on 16 vCPUs (Intel Xeon).", "Together these used 93 vCPU-minutes."]}}